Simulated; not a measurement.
{"formula": "GdWN3", "space_group": "P2_1/m", "property": "relaxed structure and formation energy", "method": {"name": "r²SCAN", "program": "our DFT code", "known_error": "On compounds other than oxides and halides in our tests, it missed measured formation enthalpies by 0.06 eV per atom and volumes by 1.6% on average. Its competing phases and elements may have used any of our builds. Put on one zero, their energies agreed within 0.13 meV per atom in nine of ten, but about one magnetic run in fifty ended in another state."}, "notes": ["A learned potential took the relaxation's first steps, and DFT finished it. No distortion of lower symmetry was looked for, except any that an order of spins or orbitals brings, so the crystal may be unstable against one.", "The values with spin–orbit coupling rest on a further run, with no atom moved and the spins started along c. All the others leave it out. In our tests on six compounds, our DFT code and VASP differed by 0.01 eV per atom on average in the coupling's effect on the formation energy.", "The hull is built from a list of measured and predicted phases of these elements, in the same method. Most of those were relaxed by a learned potential and then loosely by DFT, which in a few left the potential's cell as it was.", "In our tests the cohesive energies of 22 transition metals missed by 0.4 eV per atom on average, and a compound carries its elements' errors in proportion.", "A label such as N1 counts that element's sites, in the structure's order.", "The formation energy is relative to ferromagnetic hcp Gd, bcc W and N₂ molecules.", "Its gap is called direct or indirect in the zone of the magnetic cell, which is twice as large as the crystal's primitive cell and folds its bands.", "The gap in r²SCAN is typically 20 to 30% too narrow, by our tests.", "r²SCAN can choose the wrong magnetic order, or give one to a crystal that really has none."], "values": {"formation_energy_eV_per_atom": -1.158, "energy_above_hull_meV_per_atom": 8, "cohesive_energy_eV_per_atom": 6.43, "band_gap_eV": 2.04, "gap_is_direct": false, "least_direct_gap_eV": 2.1, "density_g_per_cm3": 8.05, "volume_Å3_per_atom": 15.81, "magnetic_order": "antiferromagnetic", "kind_of_order_is_decided_in_this_method": true, "net_moment_μB_per_formula_unit": 0.0, "formation_energy_with_spin_orbit_eV_per_atom": -1.146, "band_gap_with_spin_orbit_eV": 2.04, "dimensions_of_bonding": 3, "is_polar": false, "nearest_neighbours_Å": {"W–N": 1.79, "Gd–N": 2.31}, "neighbours": {"Gd": "6 N at 2.31 to 2.48 Å, 2 W at 3.33 Å and 4 Gd (2 at 3.66 and 2 at 3.72 Å)", "W": "5 N at 1.79 to 2.13 Å, 2 W at 3.30 Å and 2 Gd at 3.33 Å [WN₅ square pyramid]", "N1": "1 W at 1.85 Å and 3 Gd (1 at 2.31 and 2 at 2.43 Å)", "N2": "1 W at 1.79 Å and 2 Gd at 2.39 Å", "N3": "3 W (2 at 2.02 and 1 at 2.13 Å) and 1 Gd at 2.48 Å"}, "lowest_mixture_of_other_formulas": [{"formula": "GdW2N4", "space_group": "Pmm2", "share_of_atoms": 0.7, "formation_energy_eV_per_atom": -1.037, "structure_is_from": "our own calculations"}, {"formula": "GdN", "space_group": "Fm-3m", "share_of_atoms": 0.2, "formation_energy_eV_per_atom": -1.779, "structure_is_from": "the Materials Project"}, {"formula": "N2", "space_group": "Pa-3", "share_of_atoms": 0.1, "formation_energy_eV_per_atom": -0.016, "structure_is_from": "the Materials Project"}], "energy_above_that_mixture_meV_per_atom": -75}, "structure": {"cell": {"a": 5.642, "b": 3.718, "c": 8.023, "beta": 109.98}, "sites": [["Gd", "2e", 0.2248, 0.25, 0.183], ["W", "2e", 0.1557, 0.25, 0.6725], ["N", "2e", 0.0703, 0.25, 0.8762], ["N", "2e", 0.4917, 0.25, 0.7332], ["N", "2e", 0.9849, 0.25, 0.3905]], "relaxed_in": "r²SCAN", "before_relaxation": {"source": "a calculated one from the Open Quantum Materials Database", "space_group": "P2_1/m", "cell": {"a": 5.635, "b": 3.711, "c": 8.048, "beta": 109.87}, "sites": [["Gd", "2e", 0.2238, 0.25, 0.1821], ["W", "2e", 0.156, 0.25, 0.6739], ["N", "2e", 0.0704, 0.25, 0.8786], ["N", "2e", 0.4954, 0.25, 0.7361], ["N", "2e", 0.9896, 0.25, 0.3903]]}}, "notes_on_the_results": {"notes": ["Through its 6 N, Gd shares edges with 4 Gd and 2 W, and corners with 4 W. Through its 5 N, W shares edges with 2 Gd and 2 W, and corners with 4 Gd and 2 W (W–N–W 134°).", "The crystal lies 8 meV per atom above another structure of this formula, one built by analogy with a form of YWN₃, in space group C2/c. That structure has a formation energy of −1.165 eV per atom and 15.3 Å³ per atom, and is listed with 20 atoms in its primitive cell. On its own mesh of k-points, that structure's gap is 2.6 eV in r²SCAN (a full calculation may find another magnetic order, and a gap that differs by about 1 eV)."]}, "run_times": {"relaxation_and_ground_state": ["The learned potential PET-OMat, first guess at the structure, which DFT may not use (10 atoms): 8 s on 4 vCPUs (Intel Xeon).", "Our DFT code, r²SCAN single point, 13 runs (spin-polarised): from 8 s (10 atoms, 36 k-points, light settings) to 20 s (20 atoms, 24 k-points, light settings) on 4 vCPUs (Intel Xeon), summing to 2.8 min.", "Our DFT code, r²SCAN single point, 5 runs (spin-polarised): from 9 s (20 atoms, 25 k-points, light settings) to 44 s (20 atoms, 144 k-points) on 16 vCPUs (Intel Xeon), summing to 89 s.", "Our DFT code, r²SCAN relaxation (10 atoms, 60 k-points, spin-polarised, 6 steps): 11 s on 16 vCPUs (Intel Xeon).", "Our DFT code, r²SCAN single point with band energies, 5 runs (20 atoms, spin-polarised): from 17 s (24 k-points, bands at 15 k-points) to 62 s (144 k-points, bands at 37 k-points) on 16 vCPUs, summing to 3.4 min.", "Our DFT code, r²SCAN+SOC single point with band energies (20 atoms, 24 k-points, bands at 15 k-points): 67 s on 16 vCPUs (Intel Xeon).", "Together these used 1.9 vCPU-hours."]}}